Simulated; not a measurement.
{"formula": "Ca3MgZn4", "space_group": "P4/mmm", "property": "optical response and colour of a metal", "method": {"name": "r²SCAN", "program": "dft", "known_error": "In our tests on 21 metals, its reflectance near 633 nm missed the measured one by 4 percentage points in the median, but by 19 to 28 in copper, TiN and AuAl₂, and in an earlier test by 38 in VN."}, "notes": ["The spectrum is that of independent particles, without local fields or spin–orbit coupling. The free electrons' damping isn't calculated, but taken as 0.1 eV. The transitions between bands are smeared by 0.1 eV, and their lifetimes, which would smooth peaks and dips, are left out.", "A reflectance is a flat surface's at normal incidence, and the colour is that of its mirror reflection in daylight. They and ε are means over polarisations. The film is free-standing and has that mean ε, and the sunlight is AM1.5G. The sphere is far smaller than the wavelength, and a value for a range is a mean over photon energy. The dip is the lowest clear local minimum from 390 to 750 nm, and its place is only rough.", "The lowest plasmon is taken as the first energy at which ε₁ rises through zero with an ε₂ under 2, or under 5 if that zero is sharp. The strongest peak of energy loss can lie far higher. Over 8 eV ε₁ often grazes zero, so the plasmon can be many eV wide, and another zero could have counted. Its energy hasn't been tested against measurement."], "structure": {"cell": {"a": 3.555, "c": 14.289}, "sites": [["Ca", "1a", 0, 0, 0], ["Ca", "2g", 0, 0, 0.2617], ["Mg", "1b", 0, 0, 0.5], ["Zn", "2h", 0.5, 0.5, 0.1306], ["Zn", "2h", 0.5, 0.5, 0.4007]], "relaxed_in": "r²SCAN", "starting_structure": "a calculated one from the Alexandria database"}, "values": {"unscreened_plasma_energy_of_free_electrons_eV": 5.84, "least_unscreened_plasma_energy_over_polarisations_eV": 5.41, "polarisation_of_plasmon_and_onset": "across c", "lowest_plasmon_eV": 11.36, "interband_onset_eV": null, "reflectance_percent": {"450 nm": 65, "550 nm": 60, "633 nm": 66, "650 nm": 66}, "permittivity_at_633_nm": {"ε1": -9.0, "ε2": 10}, "dip_in_reflectance": {"wavelength_nm": 540, "reflectance_percent": 60}, "interband_ε2": {"0.5 eV": 88, "0.75 eV": 30, "1 eV": 14, "1.25 eV": 9.2, "1.5 eV": 7.3, "2 eV": 9.7, "3 eV": 5.7, "5 eV": 4.3}, "plasmonic_quality_−ε1/ε2_at_633_nm": 0.86, "colour_CIELAB": {"L*": 83, "a*": 5, "b*": -2, "C*": 5}, "sunlight_absorbed_by_an_opaque_piece_percent": 24, "daylight_through_a_10_nm_film_percent": 37, "width_of_hyperbolic_range_eV": 0.0, "absorption_of_a_small_sphere_in_water_um2_per_um3": {"400 to 700 nm": 26, "700 to 1350 nm": 4.0}, "mean_interband_ε2_from_800_to_2500_nm": 23}, "ground_state": {"method": "r²SCAN", "program": "dft", "energy_above_hull_meV_per_atom": 81, "magnetic_order": "none"}, "notes_on_the_results": {"notes": ["The free electrons' plasma energy is 5.84 eV (6.1 across c and 5.4 along c). The plasmon is given for light polarised across c, where the crystal conducts best. With the transitions between bands, the lowest plasmon lies at 11.36 eV, where that polarisation's ε₁ rises through zero and ε₂, with the free electrons' part, is 0.33.", "Up to 8 eV, the mean ε₂ of the transitions between bands has local peaks of 10 at 2.4 eV and 5.1 at 4.7 eV. For light polarised across c, the ε₂ of the transitions between bands is already over 1 at 0.3 eV, the lowest energy that is looked at, so no onset is given. A clear window, in which it stays under 1 just above the plasmon, is looked for only where the plasmon lies under 5 eV.", "At 633 nm, depending on the polarisation, it reflects 68% across c and 62% along c, a contrast of 7 points by the unrounded values.", "The absorption of a small sphere of it in water has no strong, clear peak between 0.5 and 5 eV, but rises to 123 μm² per μm³ by 5 eV. The sphere's plasmon needs ε₁ near −3.5 and a small ε₂."]}, "run_times": {"this_property": ["r²SCAN single point with independent-particle optics (8 atoms, 324 k-points, 162-point k-mesh for the optics, 114 bands, k·p interpolation between the k-points): 1.8 min on 4 vCPUs (Intel Xeon)."]}}